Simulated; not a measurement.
{"step": "CH3CH2CHC* → CH2CH2CHC* + H*", "face": "Ir(211)", "about": "Part of a network of reactions for the thermal atomic layer deposition of Ir on itself. The slab was cut from the crystal at rev-vdW-DF2's lattice (a = 3.859 Å), and is 8.5 Å thick, with its lowest 50% of atoms held. It has (111) terraces three atoms wide, between (100) steps. In rev-vdW-DF2's tests of this slab with Cl, CO and an adatom, a finer k-mesh than the energies' moved an energy of adsorption by up to 0.008 eV (0.4%), a wider cell (where the site was the same) by 0.009 eV (0.5%), and more held layers by 0.02 eV (1.2%), where the percentages are of those energies' mean size.", "method": "Plane-wave PAW DFT in our DFT code. rev-vdW-DF2 made the structures and vibrations, from starts that learned potentials proposed, and r²SCAN+rVV10, optB88-vdW and RPBE are single points on those structures. optB88-vdW is close kin to rev-vdW-DF2, so their agreement shows little, and RPBE has no dispersion, so it binds large fragments too weakly. A star marks what is adsorbed. Each fragment is alone in its cell on a clean face, where a film that grows is crowded and rough. Energies are electronic, with no zero-point energy unless they say so. The slab is Ir72, with its lowest 36 atoms held, in a cell of 1.09 nm² by 25 Å, with a dipole correction. Its k-mesh is 2×2 shifted for structures and 3×3 shifted for energies, which are extrapolated from a Gaussian smearing of 0.2 eV. Each energy had a search for lower electronic states. rev-vdW-DF2's also tested for a magnet, and the other methods have spin only where it found one. Wavenumbers are with the slab held still, so by the reduced mass the stretch of a bond to one of its atoms is too low, by up to about half where that atom is much the lighter. Reactants and products are each at their lowest found, and apart, from runs that aren't among those timed here. Atoms count as bonded within 1.22 times the sum of their covalent radii plus 0.1 Å, and hollows of different stacking aren't told apart.", "search": "The learned potential PET-MAD began 18 scans and 40 guesses with the bonds half made, and refined the lowest, which it also tried at 24 other places. Another learned potential climbed from 32 copies of the lowest tops. DFT tried 3 of the lowest paths, and a lower one may exist. Moves between sites and conformers are taken to be faster than the step. One calculator jumped between all these structures, which is the likely cause of any warning on its trajectory's energy.", "known_errors": ["Against 15 barriers of small molecules on Ru, Rh, Ir and NiAl, derived from measurements (three are those of functionals that match molecular beams, one of them RPBE), the mean absolute error was 0.41 eV (46% of the mean size) in rev-vdW-DF2, 0.50 (55%) in r²SCAN+rVV10, 0.35 (39%) in optB88-vdW and 0.16 (18%) in RPBE. On average rev-vdW-DF2 put the 7 from the gas 0.56 eV (77%) too low, the 5 splittings on the surface 0.29 eV (31%) too low and the 3 recombinations 0.28 eV (22%) too high. In rev-vdW-DF2, 29 differences between them of over 0.2 eV (0.87 on average) were 58% off, and 86% had the right sign. So rev-vdW-DF2 missed our pass mark (0.2 eV and 25%, with differences under 50% off and 85% right in sign). RPBE met it. Trends between faces are barely tested. No measured case had a halogen, a precursor or a large ligand, or was on Mo or a silicide.", "A random 162 steps were searched again on PET-MAD alone, about three times as hard and from another seed. In rev-vdW-DF2 its top was over 0.1 eV lower (about 14% of a typical barrier) in 24, and that much higher in 11. Only 10 of the lower ones were converged saddles that lead to the products, and those were at most 0.5 eV lower.", "As a test of the program alone, VASP made r²SCAN+rVV10 single points on the same structures for 1099 steps of smaller fragments without spin. Its barriers differed from our DFT code's by a mean 0.004 eV (0.6% of their mean size), and by at most 0.03."], "outcome": "The top is a saddle that was converged on DFT's forces, with a negative curvature along its mode. DFT relaxations from its two sides gave the structures before and after it. Those could stop at 0.05 eV/Å, so either may be a shelf and no true minimum.", "top_above_the_reactants_eV": {"rev-vdW-DF2": 0.38, "r²SCAN+rVV10": 0.33, "optB88-vdW": 0.49, "RPBE": 0.55, "range": "0.22 eV, 50% of their mean size (0.16 eV without RPBE)"}, "reaction_energy_eV": {"rev-vdW-DF2": -0.4, "r²SCAN+rVV10": -0.54, "optB88-vdW": -0.27, "RPBE": -0.01, "range": "0.53 eV, 174% of their mean size (0.27 eV without RPBE)", "signs": "too near zero to tell"}, "rates": {"about": "By transition-state theory, at kT/h over the highest in free energy of the top and the two sides, with no tunnelling, diffusion or count of equivalent paths. Where two fragments meet, a constant is per site, and is to be multiplied by both coverages. The adsorbate's atoms vibrate harmonically on a rigid slab, with imaginary modes and those under 50 cm⁻¹ raised to that, which understates the entropy of what is loosely bound.", "°C": [200, 300, 400], "forward": {"rev-vdW-DF2_zero_point_change_to_the_top_eV": -0.11, "rev-vdW-DF2_prefactor_over_the_top_at_300_°C_per_s": "1.3e+12", "log10_rate_constant_per_s": {"rev-vdW-DF2": [9.2, 9.7, 10.1], "r²SCAN+rVV10": [9.8, 10.3, 10.6], "optB88-vdW": [8.1, 8.8, 9.4], "RPBE": [7.5, 8.3, 8.9], "range": [2.3, 2.0, 1.7], "range_without_RPBE": [1.7, 1.5, 1.2]}}, "backward": {"rev-vdW-DF2_zero_point_change_to_the_top_eV": 0.01, "rev-vdW-DF2_prefactor_over_the_top_at_300_°C_per_s": "1.1e+13", "log10_rate_constant_per_s": {"rev-vdW-DF2": [4.6, 6.1, 7.2], "r²SCAN+rVV10": [3.7, 5.4, 6.6], "optB88-vdW": [4.9, 6.3, 7.4], "RPBE": [7.0, 8.1, 8.9], "range": [3.3, 2.7, 2.3], "range_without_RPBE": [1.2, 0.9, 0.8]}}}, "in_rev-vdW-DF2": {"apart": {"CH3CH2CHC*": "C to 3 Ir; C to 1 Ir", "CH2CH2CHC*": "C to 3 Ir; C to 1 Ir (×2)", "H*": "H to 2 Ir"}, "along_the_path": {"before": {"eV_against_the_top_on_the_structures_mesh": -0.36, "parting_C7–H10_Å": 1.12, "bonded": "C to 3 Ir; C to 1 Ir"}, "top": {"eV_against_the_top_on_the_structures_mesh": 0.0, "parting_C7–H10_Å": 1.52, "bonded": "C to 3 Ir; C to 1 Ir (×2); H to 1 Ir"}, "after": {"eV_against_the_top_on_the_structures_mesh": -0.53, "parting_C7–H10_Å": 2.39, "bonded": "C to 3 Ir; C to 1 Ir (×2); H to 2 Ir"}}, "at_the_top": {"bonds_to_the_slab_Å": {"C1–Ir(s)": [1.99, 2.01, 2.06], "C2–Ir(s)": [2.25], "C7–Ir(s)": [2.28], "H10–Ir(s)": [1.65]}, "own_bonds_Å": {"C1–C2": 1.42, "C2–C4": 1.51, "C4–C7": 1.53}, "bader_charge_e": -0.28, "bader_charges_e": {"C1": -0.39, "C2": -0.07, "C4": 0.07, "C7": -0.12}, "work_function_eV": {"clean": 5.53, "with_it": 4.73}, "d_band_centre_of_the_bonded_atoms_when_clean_eV": -2.03, "largest_move_of_a_slab_atom_Å": 0.24, "wavenumbers_cm-1": "861i 113 152 169 303 313 349 442 516 548 652 782 840 883 885 1010 1064 1129 1180 1197 1280 1346 1400 1406 1976 2903 2943 2958 2997 3050", "structure_Å": "C1 0.00 0.00 0.95; C2 -0.29 0.81 2.08; H3 -1.27 0.76 2.56; C4 0.92 1.13 2.92; H5 1.00 0.34 3.70; H6 0.80 2.08 3.46; C7 2.20 1.18 2.10; H8 3.10 1.04 2.72; H9 2.34 2.12 1.55; H10 2.68 -0.18 1.58; Ir(s) -0.78 -0.89 -0.65; Ir(s) -0.45 1.81 0.06; Ir(s) 1.85 0.02 0.16"}}, "run_times": ["a search for a fragment's poses with the learned potential PET-MAD (82 atoms): 509 s on 16 vCPUs (Intel Xeon).", "a search for a step's saddles with the learned potential PET-MAD (82 atoms): 1,254 s on 16 vCPUs (Intel Xeon).", "rev-vdW-DF2 search for a saddle and its ends in our DFT code, with the learned potential PET-MAD choosing the steps (82 atoms): 1,238 s on 16 vCPUs (Intel Xeon).", "rev-vdW-DF2 relaxation of a slab in our DFT code (72 atoms): 37 s on 16 vCPUs (AMD EPYC).", "rev-vdW-DF2 single point on a slab in our DFT code, with a search for lower electronic states, 3 runs (72 to 82 atoms): 23 to 768 s each on 16 vCPUs (AMD EPYC, Intel Xeon).", "r²SCAN+rVV10 single point on a slab in our DFT code, with a search for lower electronic states, 2 runs (72 to 82 atoms): 120 to 214 s each on 16 vCPUs (AMD EPYC).", "optB88-vdW single point on a slab in our DFT code, with a search for lower electronic states, 2 runs (72 to 82 atoms): 48 to 59 s each on 16 vCPUs (AMD EPYC).", "RPBE single point on a slab in our DFT code, with a search for lower electronic states, 2 runs (72 to 82 atoms): 37 to 122 s each on 16 vCPUs (AMD EPYC, Intel Xeon).", "searches for saddles and their ends with a learned potential, and not DFT (82 atoms): 13 s on one shared H100.", "rev-vdW-DF2 force constants of an adsorbate by finite differences in our DFT code, 2 runs (82 atoms): 502 to 1,811 s each on 16 vCPUs (AMD EPYC, Intel Xeon)."]}